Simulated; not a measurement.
{"step": "CH3NH* → CH3* + NH*", "face": "RuAl(110)", "about": "Part of a network of reactions for the thermal atomic layer deposition of RuAl on itself. The slab was cut from the crystal at rev-vdW-DF2's lattice (a = 2.993 Å), and is 6.3 Å thick, with its lowest 50% of atoms held and Al and Ru outermost. In rev-vdW-DF2 its surface energy is 42% above that of the lowest face that was tried, (100), at chemical potentials midway between those of the film's equilibria with its two neighbouring solids. In rev-vdW-DF2's tests of this slab with Cl, CO and an adatom, a finer k-mesh than the energies' moved an energy of adsorption by up to 0.007 eV (0.4%), a wider cell (where the site was the same) by 0.01 eV (0.6%), and more held layers by 0.05 eV (2.7%), where the percentages are of those energies' mean size. The clean slab has no moment in rev-vdW-DF2, but r²SCAN+rVV10 has a magnetic state that is 1 meV an atom lower, which isn't used.", "method": "Plane-wave PAW DFT in our DFT code. rev-vdW-DF2 made the structures and vibrations, from starts that learned potentials proposed, and r²SCAN+rVV10, optB88-vdW and RPBE are single points on those structures. optB88-vdW is close kin to rev-vdW-DF2, so their agreement shows little, and RPBE has no dispersion, so it binds large fragments too weakly. A star marks what is adsorbed. Each fragment is alone in its cell on a clean face, where a film that grows is crowded and rough. Energies are electronic, with no zero-point energy unless they say so. The slab is Al32Ru32, with its lowest 32 atoms held, in a cell of 1.01 nm² by 22.5 Å, with a dipole correction. Its k-mesh is 2×2 shifted for structures and 3×3 for energies, which are extrapolated from a Gaussian smearing of 0.2 eV. Each energy had a search for lower electronic states. rev-vdW-DF2's also tested for a magnet, and the other methods have spin only where it found one. Wavenumbers are with the slab held still, so by the reduced mass the stretch of a bond to one of its atoms is too low, by up to about half where that atom is much the lighter. Reactants and products are each at their lowest found, and apart, from runs that aren't among those timed here. Atoms count as bonded within 1.22 times the sum of their covalent radii plus 0.1 Å, and hollows of different stacking aren't told apart.", "search": "The learned potential PET-MAD began 18 scans and 40 guesses with the bonds half made, and refined the lowest, which it also tried at 24 other places. Another learned potential climbed from 32 copies of the lowest tops. DFT tried 3 of the lowest paths, and a lower one may exist. Moves between sites and conformers are taken to be faster than the step. One calculator jumped between all these structures, which is the likely cause of any warning on its trajectory's energy.", "known_errors": ["Against 15 barriers of small molecules on Ru, Rh, Ir and NiAl, derived from measurements (three are those of functionals that match molecular beams, one of them RPBE), the mean absolute error was 0.41 eV (46% of the mean size) in rev-vdW-DF2, 0.50 (55%) in r²SCAN+rVV10, 0.35 (39%) in optB88-vdW and 0.16 (18%) in RPBE. On average rev-vdW-DF2 put the 7 from the gas 0.56 eV (77%) too low, the 5 splittings on the surface 0.29 eV (31%) too low and the 3 recombinations 0.28 eV (22%) too high. In rev-vdW-DF2, 29 differences between them of over 0.2 eV (0.87 on average) were 58% off, and 86% had the right sign. So rev-vdW-DF2 missed our pass mark (0.2 eV and 25%, with differences under 50% off and 85% right in sign). RPBE met it. Trends between faces are barely tested. No measured case had a halogen, a precursor or a large ligand, or was on Mo or a silicide.", "A random 162 steps were searched again on PET-MAD alone, about three times as hard and from another seed. In rev-vdW-DF2 its top was over 0.1 eV lower (about 14% of a typical barrier) in 24, and that much higher in 11. Only 10 of the lower ones were converged saddles that lead to the products, and those were at most 0.5 eV lower.", "As a test of the program alone, VASP made r²SCAN+rVV10 single points on the same structures for 1099 steps of smaller fragments without spin. Its barriers differed from our DFT code's by a mean 0.004 eV (0.6% of their mean size), and by at most 0.03."], "outcome": "The top is a saddle that was converged on DFT's forces, with a negative curvature along its mode. DFT relaxations from its two sides gave the structures before and after it. Those could stop at 0.05 eV/Å, so either may be a shelf and no true minimum.", "top_above_the_reactants_eV": {"rev-vdW-DF2": 1.32, "r²SCAN+rVV10": 1.35, "optB88-vdW": 1.34, "RPBE": 1.52, "range": "0.20 eV, 14% of their mean size (0.03 eV without RPBE)"}, "reaction_energy_eV": {"rev-vdW-DF2": -0.57, "r²SCAN+rVV10": -0.74, "optB88-vdW": -0.51, "RPBE": -0.27, "range": "0.47 eV, 90% of their mean size (0.23 eV without RPBE)", "signs": "agree"}, "rates": {"about": "By transition-state theory, at kT/h over the highest in free energy of the top and the two sides, with no tunnelling, diffusion or count of equivalent paths. Where two fragments meet, a constant is per site, and is to be multiplied by both coverages. The adsorbate's atoms vibrate harmonically on a rigid slab, with imaginary modes and those under 50 cm⁻¹ raised to that, which understates the entropy of what is loosely bound.", "°C": [200, 300, 400], "forward": {"rev-vdW-DF2_zero_point_change_to_the_top_eV": -0.14, "rev-vdW-DF2_prefactor_over_the_top_at_300_°C_per_s": "7.6e+12", "log10_rate_constant_per_s": {"rev-vdW-DF2": [0.2, 2.5, 4.1], "r²SCAN+rVV10": [-0.1, 2.2, 3.9], "optB88-vdW": [0.0, 2.3, 4.0], "RPBE": [-1.8, 0.8, 2.7], "range": [2.0, 1.7, 1.4], "range_without_RPBE": [0.3, 0.3, 0.2]}}, "backward": {"rev-vdW-DF2_zero_point_change_to_the_top_eV": 0.02, "rev-vdW-DF2_prefactor_over_the_top_at_300_°C_per_s": "1.8e+13", "log10_rate_constant_per_s": {"rev-vdW-DF2": [-7.2, -3.6, -1.1], "r²SCAN+rVV10": [-9.3, -5.4, -2.6], "optB88-vdW": [-6.8, -3.3, -0.8], "RPBE": [-6.1, -2.7, -0.3], "range": [3.2, 2.7, 2.3], "range_without_RPBE": [2.5, 2.1, 1.8]}}}, "in_rev-vdW-DF2": {"apart": {"CH3NH*": "N to 2 Ru", "CH3*": "C to 1 Al and 2 Ru", "NH*": "N to 1 Al and 2 Ru"}, "along_the_path": {"before": {"eV_against_the_top_on_the_structures_mesh": -1.3, "parting_C1–N5_Å": 1.48, "bonded": "N to 2 Ru"}, "top": {"eV_against_the_top_on_the_structures_mesh": 0.0, "parting_C1–N5_Å": 1.94, "bonded": "C to 1 Ru; N to 1 Al and 2 Ru"}, "after": {"eV_against_the_top_on_the_structures_mesh": -1.84, "parting_C1–N5_Å": 2.99, "bonded": "C to 2 Ru; H to 1 Ru; N to 1 Al and 2 Ru"}}, "at_the_top": {"bonds_to_the_slab_Å": {"C1–Ru(s)": [2.3], "N5–Al(s)": [1.97], "N5–Ru(s)": [2.03, 2.15]}, "own_bonds_Å": {"C1–H2": 1.09, "C1–H3": 1.12, "C1–H4": 1.09, "N5–H6": 1.03}, "bader_charge_e": -0.79, "bader_charges_e": {"C1": -0.08, "H2": 0.05, "H3": 0.05, "H4": 0.04, "N5": -1.23, "H6": 0.39}, "work_function_eV": {"clean": 4.91, "with_it": 4.37}, "d_band_centre_of_the_bonded_atoms_when_clean_eV": -0.83, "largest_move_of_a_slab_atom_Å": 0.17, "wavenumbers_cm-1": "637i 111 207 251 273 394 414 504 705 817 1000 1134 1313 1389 2710 3027 3118 3340", "structure_Å": "C1 0.00 0.00 2.42; H2 0.97 0.17 2.88; H3 -0.12 -1.07 2.11; H4 -0.86 0.30 3.03; N5 0.07 1.57 1.28; H6 -0.19 2.10 2.11; Ru(s) -0.18 -0.24 0.14; Al(s) -1.22 2.27 -0.05; Ru(s) 1.56 2.20 0.05"}}, "run_times": ["a search for a fragment's poses with the learned potential PET-MAD (70 atoms): 141 s on 16 vCPUs (Intel Xeon).", "a search for a step's saddles with the learned potential PET-MAD (70 atoms): 686 s on 16 vCPUs (Intel Xeon).", "rev-vdW-DF2 search for a saddle and its ends in our DFT code, with the learned potential PET-MAD choosing the steps, 2 runs (70 atoms): 521 to 722 s each on 16 vCPUs (Intel Xeon).", "rev-vdW-DF2 relaxation of a slab in our DFT code (64 atoms): 22 s on 16 vCPUs (AMD EPYC).", "rev-vdW-DF2 single point on a slab in our DFT code, with a search for lower electronic states, 3 runs (64 to 70 atoms): 40 to 566 s each on 16 vCPUs (Intel Xeon).", "r²SCAN+rVV10 single point on a slab in our DFT code, with a search for lower electronic states, 2 runs (64 to 70 atoms): 60 to 243 s each on 16 vCPUs (AMD EPYC, Intel Xeon).", "optB88-vdW single point on a slab in our DFT code, with a search for lower electronic states, 2 runs (64 to 70 atoms): 61 to 71 s each on 16 vCPUs (Intel Xeon).", "RPBE single point on a slab in our DFT code, with a search for lower electronic states, 2 runs (64 to 70 atoms): 22 to 25 s each on 16 vCPUs (AMD EPYC, Intel Xeon).", "searches for saddles and their ends with a learned potential, and not DFT (70 atoms): 31 s on one shared H100.", "rev-vdW-DF2 force constants of an adsorbate by finite differences in our DFT code (70 atoms): 446 s on 16 vCPUs (Intel Xeon)."]}